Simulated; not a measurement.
{"material": "amorphous ZnGa₂O₄", "nominal_atomic_percent": {"Ga": 28.57, "O": 57.14, "Zn": 14.29}, "how_its_cells_were_made": "The learned potential PET-MAD-S 1.6 cooled 6 melts of about 98 atoms (starting temperature 2900 to 3300 K) at 63 to 73 K/ps, with its pressure corrected to DFT's, to 45% of their starting temperature, and then to 300 K in a few ps. VASP, in r²SCAN+rVV10 without spin, then relaxed each glass's atoms and volume at 0 K. Springs kept the hot anions from pairing. So fast a quench leaves more disorder than a real glass has, and the composition may really crystallise or unmix.", "cell": "Number 6 of 6. One cell's values scatter about the glass's.", "atoms_in_the_cell": {"Ga": 28, "O": 56, "Zn": 14}, "structure": {"method": "A learned potential's quench, last relaxed in r²SCAN+rVV10 by our DFT code.", "cubic_cell_side_angstrom": 10.503, "positions_angstrom": {"Ga": [[5.53, 1.86, 9.84], [9.23, 3.82, 2.19], [0.61, 7.17, 2.76], [3.73, 4.59, 9.06], [8.51, 7.09, 4.02], [10.31, 7.91, 10.04], [7.15, 1.48, 2.05], [1.08, 5.78, 7.82], [2.59, 0.88, 0.59], [1.47, 2.5, 8.12], [3.51, 4.11, 4.45], [5.94, 3.22, 7.07], [1.87, 4.83, 1.28], [0.92, 8.75, 7.53], [4.74, 1.24, 4.9], [8.1, 6.17, 0.4], [7.08, 0.21, 6.74], [8.78, 9.47, 1.82], [0.06, 2.26, 0.2], [2.95, 7.51, 9.51], [4.67, 8.98, 5.98], [1.94, 0.97, 5.78], [6.68, 4.58, 3.27], [1.13, 10.16, 2.63], [5.85, 6.06, 5.87], [2.58, 6.92, 5.24], [3.48, 10.34, 8.45], [8.36, 5.21, 7.66]], "O": [[2.21, 5.13, 5.29], [1.89, 6.63, 1.56], [4.23, 7.95, 0.2], [10.03, 6.05, 3.72], [4.89, 4.48, 3.21], [0.73, 2.47, 6.38], [3.4, 1.62, 2.06], [1.75, 7.24, 6.85], [8.45, 0.35, 3.11], [0.75, 1.16, 1.55], [7.74, 8.13, 2.69], [5.96, 2.52, 0.98], [10.01, 2.46, 8.89], [9.7, 6.91, 0.91], [5.0, 8.74, 2.73], [8.64, 0.88, 5.96], [0.75, 10.08, 6.4], [4.19, 0.59, 9.98], [8.99, 8.24, 5.36], [6.97, 7.46, 10.28], [7.76, 3.59, 7.01], [1.28, 6.67, 9.49], [2.08, 7.87, 3.81], [9.89, 7.99, 8.25], [7.09, 10.28, 0.99], [7.55, 2.97, 3.32], [5.79, 0.86, 3.44], [9.6, 9.57, 0.12], [7.0, 6.52, 7.29], [5.06, 4.41, 5.96], [2.11, 4.27, 8.2], [7.85, 5.09, 1.88], [3.61, 10.27, 5.21], [2.34, 4.0, 2.88], [7.13, 1.54, 8.99], [8.27, 4.97, 9.48], [6.39, 9.41, 5.56], [3.4, 4.4, 0.34], [10.34, 8.9, 2.81], [0.23, 4.02, 0.99], [2.1, 9.16, 8.96], [4.44, 7.21, 5.49], [7.13, 5.9, 4.52], [10.14, 3.26, 3.75], [1.78, 2.02, 9.91], [10.06, 5.25, 6.92], [4.09, 6.31, 8.54], [3.29, 2.34, 4.92], [5.77, 1.5, 6.43], [2.77, 1.21, 7.48], [1.01, 0.7, 4.14], [2.49, 9.68, 1.52], [5.05, 3.33, 8.7], [8.75, 2.37, 0.98], [4.62, 9.04, 7.82], [7.44, 9.54, 8.07]], "Zn": [[6.68, 9.5, 3.67], [5.98, 8.52, 1.05], [3.37, 7.85, 2.06], [8.28, 8.13, 7.11], [9.38, 2.3, 7.05], [4.25, 10.47, 2.51], [8.87, 1.88, 4.31], [5.67, 7.51, 8.86], [4.3, 3.31, 1.73], [7.98, 10.31, 9.71], [0.3, 4.59, 5.06], [8.15, 3.05, 9.69], [1.4, 2.37, 3.1], [9.88, 9.91, 5.03]]}}, "density": {"method": "The volume that VASP's r²SCAN+rVV10 gave after the learned potential's quench.", "known_error": "It was 4% from the measured density (root mean square) in 45 oxide glasses and dense films.", "g_per_cm3": 5.39}, "thermal_conductivity": {"method": "Calculated by the harmonic theory of Allen and Feldman, in r²SCAN+rVV10 without spin, by our plane-wave PAW DFT code. That relaxed the cell's atoms again at its volume, to 0.003 eV/Å, and found its force constants by perturbation theory, at 500 eV and Γ. They were interpolated to 4×4×4 wavevectors, with the long-ranged forces of the Born charges. A mode's diffusivity sums its couplings to the others by the heat flux, and we gave that sum's delta function a Gaussian's standard deviation of 1 meV, which is four spacings of the lower half of the modes. The modes have Bose–Einstein statistics, and the structure is frozen at every temperature. Anharmonicity, the long free paths of sound waves, any electrons' heat and a film's interfaces are left out.", "known_error": "It usually reads low, and it failed its check on films. For about 55 bulk oxide glasses at room temperature, it gave a median 0.8 of the measured value, and 0.65 to 1.1 for eight in ten. About a quarter of those were measured as diffusivities, which we multiplied by our own heat capacities. For 19 oxide and nitride films the median was 0.8 too, but that range was 0.5 to 1.6, and it predicted the changes between one laboratory's films no better than assuming none. In–Zn and In–Ga–Zn oxides read 0.45 to 0.75, and no oxide of Hf or Zr could be checked. Other temperatures are nearly unchecked, and the cold values can be much lower still, as Si₃N₄'s was at 100 K.", "at_300_k_w_per_m_k": 0.846, "along_x_y_and_z_at_300_k_w_per_m_k": [0.902, 0.811, 0.826], "by_temperature_w_per_m_k": {"100 K": 0.49, "150 K": 0.639, "200 K": 0.735, "250 K": 0.8, "300 K": 0.846, "400 K": 0.902, "500 K": 0.933, "600 K": 0.952}}, "dielectric_response": {"method": "Perturbation theory in r²SCAN+rVV10 by our DFT code, on a shifted 2×2×2 mesh, with the ions' part from the harmonic modes at Γ. One soft mode can dominate that part in a cell.", "known_error": "These weren't themselves checked against measurements. In 356 oxide cells both constants were a median 2% above those of a method in VASP, whose static constant erred by about 25% against measured oxides. That one was 1.6 to 1.8 times too high for five of nine films with much La or Zr, and only 0.4 to 0.6 of the four highest measured constants, those of Nb₂O₅, SrTa₂O₆, LaLuO₃ and a bismuth borate.", "electronic_dielectric_constant": 3.74, "static_dielectric_constant": 12.3, "mean_born_charges_e": {"Ga": 2.91, "O": -2.0, "Zn": 2.16}}, "run_times": ["r²SCAN+rVV10 relaxation, perturbation theory with a field and Allen–Feldman sums in our DFT code (98 atoms): 554 s on 16 vCPUs (AMD EPYC)."]}